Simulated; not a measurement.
{"formula": "NdEr3S6", "space_group": "P2_1/m", "property": "point defect", "of": {"defect": "interstitial Nd"}, "method": {"name": "HSE06 supercell at one k-point, with the atoms held where r²SCAN left them after a search in PBEsol, and corrected for its size, with the 4f electrons of Nd held in the core, as many as Nd³⁺ has", "program": "VASP 6.6.1, with our DFT code for the band gap and the permittivities, and pydefect 0.10.1 for the correction", "known_error": "This sort of defect wasn't checked systematically, but donors' levels deeper than 0.1 eV were 0.3 eV from measured ones on average, and anion vacancies' 0.5 eV; any level at which the 4f shell of Nd gains or loses an electron is missing, and so is any charge that needs one."}, "notes": ["Charges from +3 to +1 were calculated, in a supercell of 60 atoms whose images lie 11.0 Å apart. There, at one mean-value k-point, away from Γ, VASP relaxed six defect structures with PBEsol, and then, with r²SCAN, the best at each charge that the defect held. A relaxation stops, often at its first step in the second functional, once it is predicted to gain under 4 meV more in the first or 8 meV in the second, and that gain is counted. One that runs out of steps may have up to 50 meV left. The size correction (after Kumagai and Oba) uses a static permittivity of 14.3 to 16.9 by axis.", "Each charge's spin was chosen at a k-point that splits degenerate levels, and in PBEsol unless another came close there, so a higher one may be the true one. Only its likeliest places were calculated, so a lower one may have been missed. Only the nearest neighbours are listed, so longer bonds may be left out.", "The remaining notes are on the crystal's structure and ground state.", "Nd and Er are calculated as trivalent, with their 4f electrons held in the core, so those moments and levels are left out. Their PAW files are pslibrary's, regenerated with an added f projector that was set by agreement with VASP.", "The gap in r²SCAN is typically 20 to 30% too narrow, by our tests."], "caution": "Some of these results are doubtful; see the notes after them.", "values": {"host_band_gap_eV": 1.8, "stable_charges": null, "transition_levels": [{"charges": "+3/+2", "above_valence_band_eV": null, "below_conduction_band_eV": null}, {"charges": "+2/+1", "above_valence_band_eV": null, "below_conduction_band_eV": null}, {"charges": "+1/0", "above_valence_band_eV": null, "below_conduction_band_eV": null}]}, "structure": {"cell": {"a": 10.992, "b": 3.952, "c": 11.262, "beta": 108.85}, "sites": [["Nd", "2e", 0.0492, 0.25, 0.1952], ["Er", "2e", 0.1614, 0.25, 0.5868], ["Er", "2e", 0.4412, 0.25, 0.3328], ["Er", "2e", 0.6801, 0.25, 0.0019], ["S", "2e", 0.1186, 0.25, 0.9635], ["S", "2e", 0.3944, 0.25, 0.5584], ["S", "2e", 0.4777, 0.25, 0.1117], ["S", "2e", 0.7343, 0.25, 0.7719], ["S", "2e", 0.8027, 0.25, 0.2513], ["S", "2e", 0.9182, 0.25, 0.5932]], "relaxed_in": "r²SCAN", "starting_structure": "a calculated one from the Materials Project"}, "ground_state": {"method": "r²SCAN", "program": "our DFT code", "energy_above_hull_meV_per_atom": 0, "magnetic_order_without_4f_moments": "none"}, "notes_on_the_results": {"notes": ["VASP then ran HSE06 on two of the defect's structures and on the perfect cell, with the atoms held. Those are the states that were stable in r²SCAN or might become so, and the hybrid hasn't tested any other charge. The valence-band top is the perfect cell's highest level, moved by r²SCAN's step from its k-point to the true top, and the gap of 1.8 eV is HSE06's by our DFT code. The 4f electrons of Nd and Er are held in the core, so any band edge, level or trapping that they would bring is left out.", "A carrier is widely spread in the hybrid. In so small a cell its exchange with itself and the size correction then make its level too deep, so that isn't settled.", "As the Fermi level rises through the gap, the defect's charge seems to go from +3 to +2, then +1, then 0. (+3/+2) isn't settled, and came out 1.29 eV above the valence-band top and 0.51 eV below the conduction-band bottom. (+2/+1) isn't settled: at a charge of +1, a further electron may well be held like the one before it, but this method can't show by how much. (+1/0) isn't settled: at a charge of +1, a further electron may well be held like the one before it, but this method can't show by how much. It isn't known whether the defect can turn negative.", "Counting from the valence-band top, the study from r²SCAN's energies, in the same gap, has (+3/+2) not settled; (+2/+1) not settled; (+1/0) not settled. Not all of that study's levels are settled.", "At a charge of +3, it has 6 S at 2.63 to 2.94 Å. At a charge of +2, with one unpaired electron and 53% of the atoms' spin on two Er and six Nd, it has 6 S at 2.63 to 2.94 Å.", "At a charge of +2 a carrier has a wide orbital, which in so small a cell gains up to 0.09 eV too much by exchange with itself, so it may be bound that much less."]}, "run_times": {"this_property": ["Our DFT code, r²SCAN single point (20 atoms, 24 k-points): 19 s on 4 vCPUs (Intel Xeon).", "Our DFT code, HSE06 single point (20 atoms, 48 k-points): 1.9 min on 32 vCPUs (AMD EPYC).", "Our DFT code, r²SCAN single point with band energies (20 atoms, 48 k-points, bands at 4 k-points): 24 s on 4 vCPUs (Intel Xeon).", "Our DFT code, r²SCAN DFPT Γ-point phonons, permittivity and Born charges with their ground state (20 atoms, 48 k-points, 336-point k-mesh for the field's response in a reduced basis): 34 min on 16 vCPUs (Intel Xeon).", "pydefect, finite-size charge corrections, 9 runs: 2 to 4 s each on 4 vCPUs (AMD EPYC), summing to 24 s.", "Its runs, timed or not, include those on the perfect crystal, and the semilocal search for the defect's structures."]}}